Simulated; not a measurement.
{"formula": "Zr3Ni4Si4", "space_group": "Immm", "property": "relaxed structure and formation energy", "method": {"name": "r²SCAN", "program": "dft", "known_error": "On alloys and other crystals with few anions or none in our tests, it missed measured formation enthalpies by 0.05 eV per atom and volumes by 1.5% on average. Its competing phases and elements may have used any of our builds. Put on one zero, their energies agreed within 0.13 meV per atom in nine of ten, but about one magnetic run in fifty ended in another state."}, "notes": ["A learned potential took the relaxation's first steps, and DFT finished it. No distortion of lower symmetry was looked for, except any that an order of spins or orbitals brings, so the crystal may be unstable against one.", "The hull is built from a list of measured and predicted phases of these elements, in the same method. Most of those were relaxed by a learned potential and then loosely by DFT, which in a few left the potential's cell as it was.", "In our tests the cohesive energies of 22 transition metals missed by 0.4 eV per atom on average, and a compound carries its elements' errors in proportion.", "The states at the Fermi level are averaged over about 0.1 eV.", "A label such as Zr1 counts that element's sites, in the structure's order.", "The formation energy is relative to ω-Zr (lower in r²SCAN than its usual form), ferromagnetic fcc Ni and diamond Si.", "Our list of phases has no other structure of this formula, so none was compared."], "values": {"formation_energy_eV_per_atom": -0.913, "energy_above_hull_meV_per_atom": 0, "cohesive_energy_eV_per_atom": 5.85, "band_gap_eV": 0.0, "states_at_fermi_level_per_eV_per_atom": 0.2, "unenhanced_sommerfeld_coefficient_mJ_per_K2_per_mol_of_atoms": 0.47, "density_g_per_cm3": 6.62, "volume_Å3_per_atom": 14.15, "magnetic_order": "none", "dimensions_of_bonding": 3, "is_polar": false, "nearest_neighbours_Å": {"Ni–Si": 2.34, "Zr–Si": 2.71, "Zr–Ni": 2.79}, "neighbours": {"Zr1": "6 Si (2 at 2.71 and 4 at 2.74 Å), 8 Ni at 3.22 Å and 4 Zr at 3.57 Å", "Zr2": "6 Ni at 2.79 Å, 6 Si (2 at 2.79 and 4 at 2.80 Å) and 3 Zr (1 at 3.22 and 2 at 3.57 Å) [2 more Si at 3.37 Å]", "Ni": "4 Si (1 at 2.34, 2 at 2.35 and 1 at 2.37 Å), 3 Ni (1 at 2.53 and 2 at 2.76 Å) and 5 Zr (3 at 2.79 and 2 at 3.22 Å)", "Si1": "2 Ni at 2.34 Å, 1 Si at 2.47 Å and 6 Zr (2 at 2.74 and 4 at 2.80 Å)", "Si2": "6 Ni (4 at 2.35 and 2 at 2.37 Å) and 3 Zr (1 at 2.71 and 2 at 2.79 Å)"}, "lowest_mixture_of_other_formulas": [{"formula": "ZrNiSi", "space_group": "Pnma", "share_of_atoms": 0.545, "formation_energy_eV_per_atom": -0.936, "structure_is_from": "the Materials Project"}, {"formula": "ZrNi2Si2", "space_group": "I4/mmm", "share_of_atoms": 0.455, "formation_energy_eV_per_atom": -0.844, "structure_is_from": "the Materials Project"}], "energy_above_that_mixture_meV_per_atom": -19}, "structure": {"cell": {"a": 3.857, "b": 6.365, "c": 12.684}, "sites": [["Zr", "2a", 0, 0, 0], ["Zr", "4j", 0.5, 0, 0.3731], ["Ni", "8l", 0, 0.3013, 0.3233], ["Si", "4h", 0, 0.1939, 0.5], ["Si", "4i", 0, 0, 0.2139]], "relaxed_in": "r²SCAN", "before_relaxation": {"source": "a calculated one from the Alexandria database", "space_group": "Immm", "cell": {"a": 3.878, "b": 6.411, "c": 12.782}, "sites": [["Zr", "2a", 0, 0, 0], ["Zr", "4j", 0.5, 0, 0.3734], ["Ni", "8l", 0, 0.3016, 0.3242], ["Si", "4h", 0, 0.1938, 0.5], ["Si", "4i", 0, 0, 0.2143]]}}, "notes_on_the_results": {"notes": ["The relaxed crystal is itself among the listed phases, one from Alexandria.", "No lower state came from starting with parallel spins.", "It has no gap, as the valence and conduction bands overlap, by at least 0.39 eV."]}, "run_times": {"relaxation_and_ground_state": ["The learned potential PET-OMat, first guess at the structure, which DFT may not use (11 atoms): 16 s on 4 vCPUs (Intel Xeon).", "r²SCAN single point, 4 runs (11 atoms): from 9 s (72 k-points, spin-polarised) to 15 s (192 k-points, spin-polarised, light settings) on 4 vCPUs (Intel Xeon), summing to 47 s.", "r²SCAN single point (11 atoms, 648 k-points): 9 s on 16 vCPUs (AMD EPYC).", "r²SCAN relaxation (11 atoms, 240 k-points, 5 steps): 12 s on 4 vCPUs (AMD EPYC).", "r²SCAN single point with band energies, 3 runs (11 atoms, 288 k-points): from 23 s (bands at 233 k-points) to 82 s (bands at 768 k-points) on 4 vCPUs (Intel Xeon), summing to 2.2 min.", "r²SCAN single point with band energies (11 atoms, 288 k-points, bands at 25 k-points): 4 s on 16 vCPUs (AMD EPYC).", "Together these used 17 vCPU-minutes."]}}